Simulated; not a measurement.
{"formula": "SrCaPd2Sn4", "space_group": "Amm2", "property": "surface energy and work function", "of": {"face": "(1 0 0)", "terminations": ["Sn, with CaPd at 1.50 Å beneath it as cut", "Sn, with SrPd at 1.54 Å beneath it as cut"]}, "method": {"name": "r²SCAN on a slab", "program": "dft", "known_error": "In our r²SCAN tests, work functions were 0.2 eV too low on average and up to 0.7 (37 faces of 16 crystals), and five elements' mean surface energies within 21% of measurement; compounds' are untested."}, "notes": ["The surface stress is rough: in our test on one face of a metal, it went from 0.8 to 1.9 N/m with the mesh and the thickness.", "The slab's two sides differ, so its energy and stress are their means, and any pair of numbers is in the order of the terminations.", "The slab is bare and stoichiometric. A learned potential (PET-OMat) chose its cut and starting positions, from which r²SCAN relaxed it, with its middle held. A reconstruction may have been missed, and no other thickness was tried.", "The values leave out spin–orbit coupling."], "structure": {"cell": {"a": 7.526, "b": 4.461, "c": 11.567}, "sites": [["Sr", "2a", 0, 0, 0], ["Ca", "2b", 0.5, 0, 0.1305], ["Pd", "2a", 0, 0, 0.2721], ["Pd", "2b", 0.5, 0, 0.8593], ["Sn", "4c", 0.2052, 0, 0.7108], ["Sn", "4c", 0.3002, 0, 0.4163]], "relaxed_in": "r²SCAN", "starting_structure": "a calculated one from the Open Quantum Materials Database", "slab": {"atoms": 16, "thickness_A": 15.1, "surface_cell": {"a": 4.46, "b": 6.2, "gamma": 68.9}}}, "values": {"mean_surface_energy_J_per_m2": 0.76, "work_function_eV": [4.26, 4.08], "mean_tensile_surface_stress_averaged_over_directions_N_per_m": 1.6, "outer_atoms_move_out_from_slab_middle_A": [{"Sn": -0.12}, {"Sn": -0.23}]}, "ground_state": {"method": "r²SCAN", "program": "dft", "energy_above_hull_meV_per_atom": 12, "magnetic_order": "none"}, "notes_on_the_results": {"notes": ["The cut breaks 11.6 Sn–Sn (3.34 to 3.48 Å), 7.8 Ca–Sn (3.28 Å), 7.8 Pd–Sn (2.81 Å), 7.8 Sr–Sn (3.32 Å) and 3.9 Sr–Ca (4.05 Å) bonds per nm², for the two new faces together.", "Another cut of this face gives 0.78 J/m², as the mean of its two sides.", "Another cut of this face gives 0.88 J/m²."]}, "run_times": {"this_property": ["The learned potential PET-OMat, first guess at the structure, which DFT may not use (8 atoms): 7 s on 4 vCPUs (Intel Xeon).", "The learned potential PET-OMat, screening and relaxations of candidate slabs, 3 runs (at most 112 atoms): from 28 s (1 face) to 3.8 min (14 faces) on 16 vCPUs, summing to 4.8 min.", "r²SCAN relaxation in a fixed cell, 6 runs (cell with vacuum): from 57 s (24 atoms, 45 k-points, 5 steps) to 2.1 min (32 atoms, 30 k-points, 5 steps) on 16 vCPUs, summing to 7.8 min.", "r²SCAN single point, 10 runs: from 18 s (8 atoms, 1,200 k-points) to 3.8 min (32 atoms, 63 k-points, cell with vacuum) on 16 vCPUs, summing to 18 min.", "Together these used 8.1 vCPU-hours.", "These runs were for 6 cuts of its faces together."]}}